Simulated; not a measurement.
{"formula": "BaGa2B2O7", "space_group": "Cmcm", "property": "refractive index and optical absorption", "method": {"name": "r²SCAN by independent particles, moved to HSE06's gap, without excitons, local fields, phonons or spin–orbit coupling", "program": "dft", "known_error": "In our tests on 54 crystals with direct gaps over 1.2 eV, it missed the refractive index measured below the gap by 3% on average, while Abbe numbers were about a quarter too high, and absorption near the edge was often only half the measured."}, "notes": ["The onsets share the error of HSE06's gap. In our tests on 19 crystals other than halides to which it gave over 6 eV, HSE06 missed the measured gap, mostly an edge of absorption, by 0.65 eV on average, and was usually too narrow.", "The remaining notes are on the crystal's structure and ground state.", "The gap in r²SCAN is typically 20 to 30% too narrow, by our tests."], "structure": {"cell": {"a": 11.707, "b": 8.73, "c": 5.81}, "sites": [["Ba", "4c", 0, 0.195, 0.25], ["Ga", "8g", 0.2085, 0.9191, 0.25], ["B", "8g", 0.1114, 0.6068, 0.25], ["O", "4c", 0, 0.6662, 0.25], ["O", "8e", 0.1336, 0, 0], ["O", "8g", 0.1336, 0.4531, 0.25], ["O", "8g", 0.1989, 0.7083, 0.25]], "relaxed_in": "r²SCAN", "starting_structure": "a measured one from the Crystallography Open Database"}, "values": {"refractive_index_at_long_wavelengths": 1.71, "electronic_permittivity": 2.92, "refractive_index_at_589_nm": 1.73, "refractive_index_at_589_nm_by_polarisation": {"along a": 1.74, "along b": 1.75, "along c": 1.68}, "birefringence_at_long_wavelengths": 0.064, "birefringence_at_589_nm": 0.067, "abbe_number": 61, "onset_of_direct_absorption_at_1_per_μm_eV": 6.14, "onset_above_band_gap_eV": 0.11, "onset_of_direct_absorption_at_10_per_μm_eV": 7.02, "direct_absorption_at_589_nm_per_μm": 0, "efficiency_of_an_ideal_solar_cell_0.5_μm_thick_by_direct_absorption_percent": 0.0}, "ground_state": {"method": "r²SCAN", "program": "dft", "energy_above_hull_meV_per_atom": 0, "magnetic_order": "none"}, "notes_on_the_results": {"notes": ["Every transition is moved up by 1.18 eV, which makes the least direct gap 6.06 eV, as in HSE06. The band gap in HSE06 is 6.04 eV, and without phonons nothing is absorbed between the two.", "The transition across r²SCAN's least direct gap, at Γ, is allowed: its Kane energy 2|p|²/m is 1.6 eV, as a mean over polarisations (0.00 along a, 4.8 along b and 0.00 along c).", "Some polarisation reaches 1 per μm at 6.07 eV, and at 6.32 eV all of them do, a spread of 0.25 eV. By axis, it is first reached at 6.32 eV along a, 6.07 eV along b and 6.24 eV along c.", "Up to 13 eV, the mean ε₂, smoothed, has peaks of 3.6 at 9.8 eV and 3.0 at 12.1 eV."]}, "run_times": {"this_property": ["HSE06 single point with band energies (24 atoms, 36 k-points, bands at 1 k-point): 93 s on 16 vCPUs (Intel Xeon).", "r²SCAN single point with independent-particle optics, 2 runs (24 atoms, 75 k-points): 41 s (1 k-point for the optics, 53 empty bands) and 4.3 min (77 empty bands) on 4 vCPUs (AMD EPYC).", "Together these used 45 vCPU-minutes."]}}